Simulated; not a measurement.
{"formula": "LaNiSb", "space_group": "F-43m", "property": "relaxed structure and formation energy", "method": {"name": "r²SCAN", "program": "dft", "known_error": "On compounds other than oxides and halides in our tests, it missed measured formation enthalpies by 0.06 eV per atom and volumes by 1.6% on average. Its competing phases and elements may have used any of our builds. Put on one zero, their energies agreed within 0.13 meV per atom in nine of ten, but about one magnetic run in fifty ended in another state."}, "notes": ["A learned potential took the relaxation's first steps, and DFT finished it. No distortion of lower symmetry was looked for, except any that an order of spins or orbitals brings, so the crystal may be unstable against one.", "The values with spin–orbit coupling rest on a further run, with no atom moved. All the others leave it out.", "The hull is built from a list of measured and predicted phases of these elements, in the same method. Most of those were relaxed by a learned potential and then loosely by DFT, which in a few left the potential's cell as it was.", "In our tests the cohesive energies of 22 transition metals missed by 0.4 eV per atom on average, and a compound carries its elements' errors in proportion.", "The formation energy is relative to double hcp La, ferromagnetic fcc Ni and rhombohedral Sb."], "caution": "Some of these results are doubtful; see the notes after them.", "structure": {"cell": {"a": 6.603}, "sites": [["La", "4a", 0, 0, 0], ["Ni", "4c", 0.25, 0.25, 0.25], ["Sb", "4b", 0.5, 0.5, 0.5]], "relaxed_in": "r²SCAN", "before_relaxation": {"source": "a calculated one from the Open Quantum Materials Database", "space_group": "F-43m", "cell": {"a": 6.599}, "sites": [["La", "4a", 0, 0, 0], ["Ni", "4c", 0.25, 0.25, 0.25], ["Sb", "4b", 0.5, 0.5, 0.5]]}}, "values": {"formation_energy_eV_per_atom": -0.935, "energy_above_hull_meV_per_atom": 88, "cohesive_energy_eV_per_atom": 4.64, "band_gap_eV": 0.57, "gap_is_direct": false, "least_direct_gap_eV": 1.08, "density_g_per_cm3": 7.37, "volume_Å3_per_atom": 23.99, "magnetic_order": "none", "formation_energy_with_spin_orbit_eV_per_atom": -0.935, "band_gap_with_spin_orbit_eV": 0.54, "least_direct_gap_with_spin_orbit_eV": 0.91, "dimensions_of_bonding": 3, "is_polar": false, "nearest_neighbours_Å": {"La–Ni": 2.86, "Ni–Sb": 2.86}, "neighbours": {"La": "4 Ni at 2.86 Å and 6 Sb at 3.30 Å", "Ni": "4 La at 2.86 Å and 4 Sb at 2.86 Å", "Sb": "4 Ni at 2.86 Å and 6 La at 3.30 Å"}, "lowest_mixture_of_other_formulas": [{"formula": "LaSb", "space_group": "Fm-3m", "share_of_atoms": 0.667, "formation_energy_eV_per_atom": -1.534, "structure_is_from": "the Materials Project"}, {"formula": "Ni", "share_of_atoms": 0.333}], "energy_above_that_mixture_meV_per_atom": 88}, "notes_on_the_results": {"notes": ["With a gap as narrow as this crystal's, r²SCAN can put the wrong valley lowest, as it does in Ge.", "Another structure of this formula, one from the Materials Project in space group P6_3/mmc, lies 33 meV per atom below the crystal. That structure has a formation energy of −0.968 eV per atom and 23.8 Å³ per atom, and is listed with 6 atoms in its primitive cell. On its own mesh of k-points, that structure's gap is zero in r²SCAN.", "No moments survive from a start with parallel spins.", "The band gap is indirect, from Γ to a point near k = (0.72, 0, 0). The least direct gap lies at X. Here k is in the reciprocal axes of the conventional cell.", "Without spin–orbit coupling, a narrow gap in r²SCAN of a compound of Sb, Te, Hg or Tl can be too wide as well as too narrow."]}, "run_times": {"relaxation_and_ground_state": ["The learned potential PET-OMat, first guess at the structure, which DFT may not use (3 atoms): 8 s on 4 vCPUs (AMD EPYC).", "r²SCAN single point, 3 runs (3 atoms): from 5 s (6×6×6 k-mesh) to 7 s (5×5×5 k-mesh, spin-polarised) on 4 vCPUs, summing to 18 s.", "r²SCAN relaxation (3 atoms, 7×7×7 k-mesh, 4 steps): 7 s on 4 vCPUs (AMD EPYC).", "r²SCAN single point with band energies, 2 runs (3 atoms, 7×7×7 k-mesh): 7 s (bands at 73 k-points) and 7 s (bands at 11 k-points) on 4 vCPUs (AMD EPYC).", "r²SCAN+SOC single point with band energies (3 atoms, 6×6×6 k-mesh, bands at 10 k-points): 10 s on 4 vCPUs (Intel Xeon).", "Together these used 3.8 vCPU-minutes."]}}